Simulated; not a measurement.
{"formula": "CaNiRh2Ga4", "space_group": "R-3m", "property": "orbital make-up of the electronic states", "method": {"name": "r²SCAN, with Löwdin's projections of the states", "program": "our DFT code", "known_error": "In our tests on 61 crystals, our DFT code and VASP agreed within 0.05 eV on a centre and 1 point on a share nine times in ten, but another choice of orbitals often changes a share by 10 to 60% of itself, and typically moves a centre by 0.1 eV, or by 0.3 for an early metal's d and 0.7 for a metal's p."}, "notes": ["Our DFT code projects the states on free atoms' orbitals, made orthogonal by Löwdin's method, and our own script averages over energy, so counts and shares are approximate.", "A shell's centre is the mean energy of the middle 80% of its filled states, over all its element's atoms, and its marks are the means around their 10% and 90% points. Its count includes its share of the bonds, so a formally empty shell has one too.", "Energies are from the Fermi level, and states are counted down to −12 eV, or −17 for Ga 4s and Ga 4p. A shell may have gaps between its marks, so its centre is a mean and needn't be a level. Weight in a distant band can pull a mark far out, and the centre too.", "Densities of states are of both spins, and are converged to about 5%, except beside narrow peaks and in dips. Those at the Fermi level are averaged over about 0.1 eV, so beside a steep edge they take in its tail.", "The rest of the states lies in shells that aren't named, such as most elements' outer s, or in no orbital, as between the atoms. Most metals' empty p shells aren't projected on, so their neighbours' counts and shares take in part of that weight.", "The empty d shell of Ca is projected on for the shares, and not for the counts.", "The d shell of Ca is wide enough to take in part of the neighbours' states, so its weight at the Fermi level can be too high."], "values": {"filled_shells": {"Ni 3d": {"electrons_per_atom": 8.9, "centre_eV": -2.18, "lower_mark_eV": -3.8, "upper_mark_eV": -1.2}, "Rh 4d": {"electrons_per_atom": 8.4, "centre_eV": -2.82, "lower_mark_eV": -5.1, "upper_mark_eV": -1.2}, "Ga 4s": {"electrons_per_atom": 1.2, "centre_eV": -6.95, "lower_mark_eV": -9.7, "upper_mark_eV": -2.4}, "Ga 4p": {"electrons_per_atom": 2.2, "centre_eV": -3.58, "lower_mark_eV": -8.0, "upper_mark_eV": -0.7}}, "states_at_the_fermi_level_per_eV_per_atom": 0.49, "mean_states_per_eV_per_atom_in_ranges_from_the_fermi_level": {"−1.5 to 0 eV": 0.53, "−0.3 to 0 eV": 0.52, "0 to 0.3 eV": 0.5, "0 to 1.5 eV": 0.4}, "shares_at_the_fermi_level_percent": {"Ga 4p": 33, "Rh 4d": 32, "Ni 3d": 16, "Ca 3d": 9, "Ga 4s": 5, "the rest": 5}, "states_at_the_fermi_level_per_eV_per_atom_of_its_element": {"Ca 3d": 0.37, "Ni 3d": 0.62, "Rh 4d": 0.63, "Ga 4s": 0.051, "Ga 4p": 0.32}}, "structure": {"cell": {"a": 4.15, "c": 26.614}, "sites": [["Ca", "3a", 0, 0, 0], ["Ni", "3b", 0, 0, 0.5], ["Rh", "6c", 0, 0, 0.2299], ["Ga", "6c", 0, 0, 0.1343], ["Ga", "6c", 0, 0, 0.4053]], "relaxed_in": "r²SCAN", "starting_structure": "a calculated one from the Alexandria database"}, "ground_state": {"method": "r²SCAN", "program": "our DFT code", "energy_above_hull_meV_per_atom": 69, "magnetic_order": "none"}, "notes_on_the_results": {"notes": ["Within 1.5 eV of the Fermi level the density of states, per eV and atom and averaged over about 0.1 eV, is highest (0.97) at the lower end of that range. Within 1.5 eV of the Fermi level it is lowest (0.33) at −0.55 eV."]}, "run_times": {"this_property": ["Our DFT code, r²SCAN single point with density of states, 2 runs (8 atoms, 10×10×10 k-mesh, 18×18×18 k-mesh for the density of states): 31 to 33 s each on 16 vCPUs (AMD EPYC).", "Of these, the runs added for the analysis of the shells (methods run: r²SCAN) used 8.3 vCPU-minutes.", "Of these, the runs added for the analysis of the Fermi level (methods run: r²SCAN) used 8.8 vCPU-minutes.", "A calculation may also rest on runs that weren't added for it."]}}